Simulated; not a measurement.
{"formula": "C12H24AgI3S6", "space_group": "C2/m", "property": "effective masses", "method": {"name": "r²SCAN+rVV10 without spin–orbit coupling or phonons, as the bare bands' conductivity masses, averaged over each edge's carriers at 300 K", "program": "The DFT code and BoltzTraP2 26.3.1"}, "notes": ["A carrier's mass is the harmonic mean over directions.", "The distance to the next band is the least at one k-point, among the states within 0.1 eV of the edge.", "A density-of-states mass gives the effective density of states at 300 K, and can lie under the conductivity mass where a band isn't parabolic.", "Spin–orbit coupling on its heavy atoms can change the masses markedly.", "Values are capped at 50 mₑ. A heavier mass is only rough, and the interpolation's noise can make it far too light.", "Coordinates of k are in the reciprocal axes of the conventional cell.", "The remaining notes are on the crystal's structure and ground state.", "r²SCAN+rVV10 puts Cu's and Ag's filled d levels too high, so such a compound's gap is typically 0.6 to 1.1 eV too narrow, and can close."], "caution": "Some of these results are doubtful; see the notes after them.", "values": {"electron_mass_mₑ": "over 50", "electron_masses_by_direction_mₑ": {"at 8° from the normal to the bc plane": "over 50", "at 8° from c": "over 50", "along b": "over 50"}, "electron_density_of_states_mass_mₑ": 17, "effective_density_of_conduction_states_at_300_K_per_cm3": 1.8e+21, "conduction_bottom_at": "zone-boundary point k = (1, 0, 0)", "distance_to_the_next_conduction_band_eV": 2.42, "hole_mass_mₑ": 12, "hole_masses_by_direction_mₑ": {"along b": 7.3, "at 10° from [10−1]": 15, "at 25° from the normal to the ab plane": 21}, "hole_density_of_states_mass_mₑ": 7.7, "effective_density_of_valence_states_at_300_K_per_cm3": 5.4e+20, "valence_top_at": "zone-boundary point k = (1, 0, −0.5)", "distance_to_the_next_valence_band_eV": 0.3}, "structure": {"cell": {"a": 18.493, "b": 11.673, "c": 5.161, "beta": 96.11}, "sites": [["Ag", "2a", 0, 0, 0], ["C", "8j", 0.0414, 0.2864, 0.0151], ["C", "8j", 0.1661, 0.158, 0.1852], ["C", "8j", 0.1796, 0.1218, 0.9105], ["H", "8j", 0.0621, 0.2684, 0.8286], ["H", "8j", 0.0625, 0.3694, 0.0845], ["H", "8j", 0.1659, 0.1915, 0.772], ["H", "8j", 0.1876, 0.0946, 0.3287], ["H", "8j", 0.1951, 0.2384, 0.2325], ["H", "8j", 0.2375, 0.103, 0.9083], ["S", "4i", 0.1294, 0, 0.7667], ["S", "8j", 0.0729, 0.1771, 0.2512], ["I", "2d", 0, 0.5, 0.5], ["I", "4i", 0.3409, 0, 0.4566]], "relaxed_in": "r²SCAN+rVV10", "starting_structure": "a measured one from the Crystallography Open Database"}, "ground_state": {"method": "r²SCAN+rVV10", "program": "dft", "energy_above_hull_meV_per_atom": 60, "magnetic_order": "none"}, "notes_on_the_results": {"notes": ["Electrons, whose edge lies at the zone-boundary point k = (1, 0, 0): 89 mₑ at 8° from the normal to the bc plane, 170 at 8° from c and 850 along b, with a harmonic mean of 160. Their density-of-states mass, with all bands and valleys, is 17.3 mₑ. At the edge's own wavevector, the next band lies 2.53 eV higher. Among the states within 0.1 eV of the edge, that vertical distance falls to about 2.42 eV.", "The gap of these bands, 1.16 eV, is well under HSE06's with spin–orbit coupling, 2.06, so their edges may be other states than the real ones, or have other shapes."], "on_the_method": {"known_error": "We have no test on crystals of molecules or on bands as narrow as its electrons' and holes', whose masses depend strongly on the functional, and whose real carriers often hop as small polarons."}}, "run_times": {"this_property": ["r²SCAN+rVV10 single point with band energies, 4 runs (46 atoms, 24 k-points): from 8 s (bands at 32 k-points) to 30 s (bands at 320 k-points) on 16 vCPUs (AMD EPYC), summing to 80 s.", "BoltzTraP2, band interpolation and Boltzmann transport (46 atoms, 3 bands, 134 irreducible k-points): 3 s on 4 vCPUs (AMD EPYC).", "Together these used 22 vCPU-minutes."]}}